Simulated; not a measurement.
{"formula": "Ba3SrNb2O9", "space_group": "P6_3/m", "property": "vacancy", "of": {"defect": "Nb vacancy", "charge": 0}, "method": {"name": "r²SCAN supercell, relaxed in a fixed cell", "program": "dft", "known_error": "In 25 pure metals the vacancy's energy was 0.3 eV from the measured one on average and up to 1.1 eV off, and five vacancies other than O's in compounds with a gap were 0.2 to 1.1 eV too low; no alloy or metallic compound was checked, and of magnetic compounds only two oxides, whose O vacancies were 0.3 and 0.9 eV too high."}, "notes": ["It is in a supercell of 90 atoms that repeats every 10.5 Å.", "In the compound the chemical potential of Nb is at most its element's, and wherever it is lower, the vacancy costs less by as much.", "Only the neutral defect was calculated, though in a crystal with a gap a charged one may cost less.", "The remaining notes are on the crystal's structure and ground state.", "In a wide-gap oxide of Ti, V, Nb, Ta, Mo or W, the gap in r²SCAN is typically 0 to 15% below the measured edge of absorption, by our tests."], "caution": "Some of these results are doubtful; see the notes after them.", "values": {"formation_energy_with_its_atom_put_in_its_element_eV": 13.5, "the_same_with_no_atom_moved_eV": 18.02, "element_as": "bcc Nb (space group Im-3m)", "change_of_net_moment_muB": 1.0}, "structure": {"cell": {"a": 6.077, "c": 15.499}, "sites": [["Ba", "2a", 0, 0, 0.25], ["Ba", "4f", "1/3", "2/3", 0.122], ["Sr", "2b", 0, 0, 0], ["Nb", "4f", "1/3", "2/3", 0.654], ["O", "6h", 0.4754, 0.0425, 0.25], ["O", "12i", 0.1156, 0.354, 0.5993]], "relaxed_in": "r²SCAN", "starting_structure": "a measured one from the Crystallography Open Database"}, "ground_state": {"method": "r²SCAN", "program": "dft", "energy_above_hull_meV_per_atom": 0, "magnetic_order": "none"}, "notes_on_the_results": {"notes": ["Relaxing moves the nearest atoms: 6 O by between 0.27 Å inwards and 0.35 Å outwards. That counts only the distance from the site, and the whole move is up to 1.29 Å. The distances that shorten by 0.4 Å or more, to under 3.6 Å, are 1 Ba–O from 3.43 to 2.68 Å, 1 O–O from 2.92 to 1.32 Å, 1 Ba–O from 3.43 to 2.84 Å, 2 Ba–O from 3.82 to 2.91 Å, 1 Ba–O from 3.43 to 2.99 Å, 1 Ba–O from 3.82 to 3.15 Å and 4 more, which may include new bonds. One further O atom moves by 0.6 Å.", "The crystal's gap in r²SCAN is 4.12 eV, and the vacancy leaves 2.0 electrons in it, about 0.5 eV above the valence band, and 2.0 electrons in it, about 0.8 eV above the valence band, and 1.0 empty states in it, about 1.5 eV above the valence band. Further filled levels lie up to about 0.2 eV above the valence band.", "Many real oxides, nitrides and halides trap a hole on one or two anions beside a cation's vacancy, and a functional without exact exchange tends to spread it. So such a vacancy's empty levels may lie much deeper in the gap, and nothing here shows that it is a shallow acceptor.", "One Ba lies 9.5 Å away, about as far as the supercell reaches, yet its bond to one O, which is 7.6 Å from the defect, goes from 2.81 to 3.02 Å. So the distortion may be that of the defect and its copies together, and a lone one's may differ. A learned potential (PET-OMat) gave DFT its first guess. It also pushed the atoms around this vacancy to look for other minima, and the lowest that it reached in that way led DFT to a higher form. Eight further starting structures for DFT had a new bond or two between the vacancy's anions, or one anion moved into the empty site. One of the first kind gave the lowest form. Also relaxed: the same site from a pushed guess, 0.27 eV higher (its largest move is O's 1.60 Å and its shortest new contact is O–O at 1.34 Å); the same site from a starting structure with an anion in the empty site, 0.51 eV higher (its largest move is O's 1.95 Å, its shortest new contact is O–O at 1.39 Å and its highest filled level lies about 0.6 eV above the valence band); the same site from a starting structure with bonded anions, 0.58 eV higher (its largest move is O's 1.99 Å, its shortest new contact is O–O at 1.37 Å and its highest filled level lies about 0.6 eV above the valence band); the same site from a starting structure with bonded anions, 0.87 eV higher; the same site from a starting structure with bonded anions, 2.04 eV higher; the same site from a starting structure with bonded anions, 2.25 eV higher; the same site from the undistorted crystal, 3.67 eV higher."]}, "run_times": {"this_property": ["The learned potential PET-OMat, relaxations of a supercell with a vacancy (89 atoms, 1 defect position): 2.0 min on 16 vCPUs (AMD EPYC).", "r²SCAN relaxation in a fixed cell, 21 runs (2×2×2 k-mesh): from 48 s (89 atoms, spin-polarised, 2 steps) to 9.2 min (89 atoms, spin-polarised, 13 steps) on 16 vCPUs (Intel Xeon), summing to 80 min.", "r²SCAN single point, 23 runs (89 atoms, spin-polarised): from 39 s (2×2×2 k-mesh) to 4.7 min (18 k-points) on 16 vCPUs (Intel Xeon), summing to 41 min.", "r²SCAN single point, 2 runs (30 atoms): 28 s (24 k-points) and 39 s (54 k-points) on 4 vCPUs (Intel Xeon).", "Together these used 33 vCPU-hours.", "Its runs, timed or not, include those on the perfect crystal, but not any shared ones behind its element's energy."]}}